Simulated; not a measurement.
{"formula": "Ce2S3F", "space_group": "Ibam", "property": "band gap", "method": {"name": "HSE06, without phonons or spin–orbit coupling", "program": "The DFT code, with its own PAW data", "known_error": "We have no test on such magnets, and in our tests on 44 magnetic insulators of 3d metals HSE06 missed the measured gap by 0.7 eV on average."}, "notes": ["The remaining notes are on the crystal's structure and ground state.", "r²SCAN leaves the 4f electron of trivalent Ce at the Fermi level, which can make an insulator a metal. A partly filled 4f shell has several states in r²SCAN, and a calculation can end in one that is up to 0.1 eV per atom above the lowest.", "r²SCAN can give a metal moments that are too large, or that the real one lacks, and can choose the wrong order."], "caution": "The crystal's structure or ground state is in some doubt; see the notes after the results.", "values": {"band_gap_eV": 1.05, "gap_type": null, "least_direct_gap_eV": null, "sizes_of_the_largest_moments_within_atomic_spheres_μB": {"Ce": 0.96}}, "structure": {"cell": {"a": 6.436, "b": 12.638, "c": 6.976}, "sites": [["Ce", "8j", 0.2351, 0.13, 0], ["S", "4a", 0, 0, 0.25], ["S", "8g", 0, 0.2659, 0.25], ["F", "4d", 0.5, 0, 0]], "relaxed_in": "r²SCAN", "starting_structure": "a calculated one from the Alexandria database"}, "ground_state": {"method": "r²SCAN", "program": "dft", "energy_above_hull_meV_per_atom": 83, "band_gap_eV": 0.0, "magnetic_order": "ferromagnetic", "kind_of_order_is_decided_in_this_method": false}, "notes_on_the_results": {"notes": ["By itself the majority spin has a gap of 1.05 eV, and the minority spin one of 1.50.", "The band edges were sought over the whole zone, but the least direct gap wasn't.", "HSE06's state is the lowest that the DFT code found in a search among other orbitals, spin states and valences, in the ground state's cell and magnetic order.", "It lies 30 meV per atom below the state that HSE06 reaches without a search, which has no gap.", "That search began from unequal moments on like atoms, after one from the ground state's moments had ended higher.", "Atoms of Ce whose moments are alike in size in r²SCAN, at about 0.55 μB, have from 0.02 to 0.96 μB in it.", "Its electrons have less symmetry than the structure, which wasn't relaxed in that state.", "A distortion would probably widen the gap.", "The search can miss a lower state, and doesn't try orders of the charges or orbitals that need a larger cell.", "The gap is from a k-mesh of 75 points, and changes by under 1% on one of 196.", "The structure was relaxed as a metal's, since r²SCAN leaves it no gap.", "The remaining notes are on the crystal's structure and ground state.", "The magnetic order is undecided, since the lowest states are too close to rank with confidence."]}, "run_times": {"this_property": ["HSE06 single point (12 atoms, 75 k-points, spin-polarised): 2.5 min on 16 vCPUs (Intel Xeon).", "HSE06 first search for a lower state of the electrons (12 atoms, 75 k-points, spin-polarised): 61 min on 16 vCPUs (Intel Xeon).", "HSE06 single point from unequal moments, 2 runs (12 atoms, 75 k-points, spin-polarised): 3.3 to 5.7 min each on 16 vCPUs (Intel Xeon).", "HSE06 search for a lower state of the electrons (12 atoms, 75 k-points, spin-polarised): 20 min on 16 vCPUs (Intel Xeon).", "HSE06 single point with a search for the band edges (12 atoms, 75 k-points, spin-polarised): 2.3 min on 16 vCPUs (Intel Xeon).", "HSE06 single point with a search for the band edges, on a denser k-mesh (12 atoms, 196 k-points, spin-polarised): 8.7 min on 16 vCPUs (Intel Xeon).", "Together these used 28 vCPU-hours."]}}